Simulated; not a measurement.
{"formula": "SrMo2O2(P2O7)2", "space_group": "P2_1/c", "property": "Bader charges", "method": {"name": "r²SCAN+U (U = 2.7 eV on Mo), with Bader's analysis of the density", "program": "our DFT code", "known_error": "In our tests on over 100 crystals, our DFT code's and VASP's mean charges of an element differed by 0.01 e in the median, and by about 0.3 e at most, in perchlorates, where our DFT code's match a calculation with all the electrons."}, "notes": ["Sites are numbered by element in the order of the structure's list, and are given only where an element's atoms differ by 0.05 e or more.", "A Bader charge is not an oxidation state: in a salt it's usually smaller, and in an alloy it also counts how the atoms share the space.", "Our own script averages the atoms' charges, and gives any maximum of the density on a bond between two like atoms of a non-metal or metalloid to those atoms.", "The remaining notes are on the crystal's structure and ground state.", "The gap in r²SCAN+U may be too narrow, but a U on Mo or W can also open a gap in a crystal that is really a metal.", "r²SCAN+U can choose the wrong magnetic order, or give one to a crystal that really has none.", "A U can give moments to a compound with one d electron that really has none, as it does the metal SrVO₃, and VO₂, whose ions really pair."], "values": {"mean_charges_e": {"Sr": 1.75, "Mo": 2.73, "P": 3.89, "O": -1.42}, "charges_of_unlike_sites_e": {"O1": -1.52, "O2": -1.55, "O3": -1.59, "O4": -1.46, "O5": -1.48, "O6": -0.84, "O7": -1.46, "O8": -1.48}, "mean_basin_volumes_Å3": {"Sr": 17.6, "Mo": 9.7, "P": 2.8, "O": 15.4}}, "structure": {"cell": {"a": 7.956, "b": 7.76, "c": 12.309, "beta": 129.27}, "sites": [["Sr", "2a", 0, 0, 0], ["Mo", "4e", 0.3909, 0.2187, 0.8373], ["P", "4e", 0.038, 0.615, 0.2138], ["P", "4e", 0.3456, 0.0981, 0.5638], ["O", "4e", 0.0823, 0.1506, 0.2284], ["O", "4e", 0.0988, 0.7308, 0.6743], ["O", "4e", 0.1372, 0.0048, 0.4312], ["O", "4e", 0.2206, 0.0124, 0.8118], ["O", "4e", 0.2773, 0.2046, 0.6349], ["O", "4e", 0.369, 0.6214, 0.585], ["O", "4e", 0.4289, 0.2202, 0.5106], ["O", "4e", 0.4953, 0.0406, 0.3385]], "relaxed_in": "r²SCAN+U (U = 2.7 eV on Mo)", "starting_structure": "a calculated one from the Materials Project"}, "ground_state": {"method": "r²SCAN+U", "program": "our DFT code", "energy_above_hull_meV_per_atom": 0, "magnetic_order": "antiferromagnetic"}, "run_times": {"this_property": ["Our DFT code, r²SCAN+U single point with Bader charges (46 atoms, 72 k-points, spin-polarised): 2.7 min on 16 vCPUs (AMD EPYC)."]}}